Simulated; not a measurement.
{"formula": "Ti5Ta2FeCo2", "space_group": "P4/mbm", "property": "orbital make-up of the electronic states", "method": {"name": "r²SCAN, with Löwdin's projections of the states", "program": "our DFT code", "known_error": "In our tests on 61 crystals, our DFT code and VASP agreed within 0.05 eV on a centre and 1 point on a share nine times in ten, but another choice of orbitals often changes a share by 10 to 60% of itself, and typically moves a centre by 0.1 eV, or by 0.3 for an early metal's d and 0.7 for a metal's p."}, "notes": ["Our DFT code projects the states on free atoms' orbitals, made orthogonal by Löwdin's method, and our own script averages over energy, so counts and shares are approximate.", "A shell's centre is the mean energy of the middle 80% of its filled states, over all its element's atoms, and its marks are the means around their 10% and 90% points. Its count includes its share of the bonds, so a formally empty shell has one too.", "Energies are from the Fermi level, and states are counted down to −12 eV, or −17 for Ti 3d and Ta 5d. A shell may have gaps between its marks, so its centre is a mean and needn't be a level. Weight in a distant band can pull a mark far out, and the centre too.", "Densities of states are of both spins, and are converged to about 5%, except beside narrow peaks and in dips. Those at the Fermi level are averaged over about 0.1 eV, so beside a steep edge they take in its tail.", "The rest of the states lies in shells that aren't named, such as most elements' outer s, or in no orbital, as between the atoms. Most metals' empty p shells aren't projected on, so their neighbours' counts and shares take in part of that weight.", "These states are calculated without spin–orbit coupling, which would split Ta 5d.", "The remaining notes are on the crystal's structure and ground state.", "r²SCAN puts the magnetic metals Cr, Fe and Co too low in energy beside many of their compounds, so one that has been made can seem unstable, most of all where that element is among its competing phases.", "r²SCAN can give a metal moments that are too large, or that the real one lacks, and can choose the wrong order."], "structure": {"cell": {"a": 10.044, "c": 2.984}, "sites": [["Ti", "2c", 0, 0.5, 0.5], ["Ti", "8j", 0.0553, 0.1982, 0.5], ["Ta", "4g", 0.1784, 0.6784, 0], ["Fe", "2a", 0, 0, 0], ["Co", "4g", 0.3695, 0.8695, 0]], "relaxed_in": "r²SCAN", "starting_structure": "a calculated one from the Alexandria database"}, "values": {"filled_shells": {"Ti 3d": {"electrons_per_atom": 2.9, "centre_eV": -1.93, "lower_mark_eV": -3.6, "upper_mark_eV": -0.4}, "Ta 5d": {"electrons_per_atom": 4.1, "centre_eV": -1.83, "lower_mark_eV": -3.6, "upper_mark_eV": -0.4}, "Fe 3d": {"electrons_per_atom": 7.0, "centre_eV": -1.93, "lower_mark_eV": -3.2, "upper_mark_eV": -0.9}, "Co 3d": {"electrons_per_atom": 7.9, "centre_eV": -2.35, "lower_mark_eV": -3.4, "upper_mark_eV": -1.1}}, "states_at_the_fermi_level_per_eV_per_atom": 0.94, "mean_states_per_eV_per_atom_in_ranges_from_the_fermi_level": {"−1.5 to 0 eV": 1.05, "−0.3 to 0 eV": 0.81, "0 to 0.3 eV": 0.78, "0 to 1.5 eV": 1.04}, "shares_at_the_fermi_level_percent": {"Ti 3d": 40, "Ta 5d": 27, "Co 3d": 9, "Fe 3d": 6, "the rest": 17}, "states_at_the_fermi_level_per_eV_per_atom_of_its_element": {"Ti 3d": 0.76, "Ta 5d": 1.26, "Fe 3d": 0.57, "Co 3d": 0.44}}, "ground_state": {"method": "r²SCAN", "program": "our DFT code", "energy_above_hull_meV_per_atom": 111, "magnetic_order": "ferromagnetic"}, "notes_on_the_results": {"notes": ["Within 1.5 eV of the Fermi level the density of states, per eV and atom and averaged over about 0.1 eV, is highest (1.80) at the upper end of that range. Within 1.5 eV of the Fermi level it is lowest (0.71) at +0.35 eV."]}, "run_times": {"this_property": ["Our DFT code, r²SCAN single point with density of states (20 atoms, 192 k-points, 1,078-point k-mesh for the density of states, spin-polarised): 5.8 min on 16 vCPUs (Intel Xeon)."]}}